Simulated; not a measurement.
{"formula": "Ga4SnO7", "space_group": "Pmn2_1", "property": "large polarons", "method": {"name": "r²SCAN, by Fröhlich's model and Feynman's solution of it, from the band masses, the Born charges and the vibrations at Γ", "program": "dft", "known_error": "In our tests on six simple semiconductors and halides, the electrons' coupling lay within 20% of the value that follows from measurements in five (listed by Devreese, arXiv:cond-mat/0004497) and was half of it in CuCl (whose measured phonon we took from memory), and holes, edges of d or f bands and compounds of Pb, Bi or Po weren't tested."}, "notes": ["Spin–orbit coupling is left out. Where an edge is made of the levels of Sn, other than s levels, it can change that carrier's mass severalfold, and the other values change with the mass.", "Masses are in electron masses, at the polar phonons' energy from each band edge, and α is the Fröhlich coupling. The model leaves out short-range forces, which can trap a carrier whatever its α.", "Here k is in the reciprocal vectors of the cell that is given.", "The remaining notes are on the crystal's structure and ground state.", "The gap in r²SCAN is typically 20 to 30% too narrow, by our tests."], "structure": {"cell": {"a": 12.953, "b": 5.329, "c": 5.065}, "sites": [["Ga", "4b", 0.1195, 0.1704, 0], ["Ga", "4b", 0.2441, 0.681, 0.0185], ["Sn", "2a", 0, 0.6689, 0.3467], ["O", "2a", 0, 0.329, 0.1061], ["O", "4b", 0.1188, 0.8344, 0.0965], ["O", "4b", 0.1425, 0.1784, 0.651], ["O", "4b", 0.2253, 0.3591, 0.1608]], "relaxed_in": "r²SCAN", "starting_structure": "a calculated one from the Alexandria database"}, "values": {"electron_frohlich_coupling": 2.41, "electron_polaron_binding_meV": 137, "electron_polaron_mass_m_e": 1.3, "hole_frohlich_coupling": 4.25, "hole_polaron_binding_meV": 251, "hole_polaron_mass_m_e": 8.1, "mean_longitudinal_polar_phonon_meV": 55}, "ground_state": {"method": "r²SCAN", "program": "dft", "energy_above_hull_meV_per_atom": 95, "magnetic_order": "none"}, "notes_on_the_results": {"notes": ["ε∞ is 3.54 and ε₀ is 8.49, and 1/ε∞ − 1/ε₀, as a mean over directions, is 0.163. The longitudinal polar modes that screen most lie between 19 and 102 meV. One mean stands for them only roughly.", "Electrons, at Γ: the conductivity mass is 0.74, and α uses ⟨√m⟩² = 0.80. Summed over the polar modes, α is 2.41, and with a mean phonon of 55 meV the length √(ħ/2mω) is 9.3 Å. The polaron is bound by 137 meV, and its mass is 1.3. By direction and band, the masses run from about 0.50 to 1.8 or more, so one mass stands for them only roughly.", "Holes, at the zone-boundary point k = (0, 0.5, 0): the conductivity mass is 2.4, and α uses ⟨√m⟩² = 2.5. Summed over the polar modes, α is 4.25, and with a mean phonon of 55 meV the length √(ħ/2mω) is 5.2 Å. The polaron is bound by 251 meV, and its mass is 8.1. With the band's anisotropy, the coupling is taken to add to the polaron's mass as α = 4.71 would in a round band. So heavy a carrier, with so short a length, may really be a small polaron, which this model doesn't describe."]}, "run_times": {"this_property": ["r²SCAN DFPT Γ-point phonons, permittivity and Born charges with their ground state (24 atoms, 36 k-points, further k-points of its own for the field's response): 2.2 min on 16 vCPUs (AMD EPYC).", "r²SCAN single point with band energies, 2 runs (24 atoms, 36 k-points, bands at 56 k-points): 21 to 22 s each on 16 vCPUs (AMD EPYC).", "Together these used 47 vCPU-minutes."]}}